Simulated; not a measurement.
{"formula": "FeAsO2Cl", "space_group": "P2_1/m", "property": "electric field gradients and quadrupole couplings", "method": {"name": "r²SCAN+U (U = 2.5 eV on Fe)", "program": "dft", "known_error": "In our tests on 74 crystals, none a known magnet or with a U, 83 quadrupole couplings lay typically 10% from the measured ones, but small ones can be far off, and in four salts with nearly degenerate d orbitals Fe's Mössbauer splittings were mostly 1.6 to 3 times too large."}, "notes": ["The gradients are for atoms at rest. Vzz is the tensor's principal value of largest size. A coupling is the size of eQVzz/h, for the isotope's tabulated quadrupole moment Q (Stone, IAEA, INDC(NDS)-0833, 2021). A site's number counts its element's sites in the structure's order.", "The gradients are those of the magnetic state, whose order, uneven filling of the orbitals or slight distortion can give a site a gradient or an asymmetry that the structure's symmetry forbids. Where it makes a site's atoms differ, the largest is given. An NQR line leaves out the hyperfine field of that order, which would split it.", "The remaining notes are on the crystal's structure and ground state.", "In our tests on oxides, the gap in r²SCAN with a U missed measured ones by 0.5 eV on average, and was about as often too wide as too narrow.", "r²SCAN+U can choose the wrong magnetic order, or give one to a crystal that really has none."], "caution": "Some of these results are doubtful; see the notes after them.", "structure": {"cell": {"a": 5.906, "b": 3.782, "c": 7.025, "beta": 105}, "sites": [["Fe", "2e", 0.1951, 0.25, 0.4459], ["As", "2e", 0.149, 0.25, 0.9036], ["O", "2e", 0.9578, 0.25, 0.08], ["O", "2e", 0.9614, 0.25, 0.6522], ["Cl", "2e", 0.5461, 0.25, 0.3154]], "relaxed_in": "r²SCAN+U (U = 2.5 eV on Fe)", "starting_structure": "a calculated one from the Alexandria database"}, "values": {"sites": {"Fe": {"Vzz_1e21_V_per_m2": 16.7, "asymmetry": 0.7}, "As": {"Vzz_1e21_V_per_m2": -24.1, "asymmetry": 0.47, "isotope": "75As", "quadrupole_coupling_size_MHz": 181, "highest_NQR_line_MHz": 94.0}, "O1": {"Vzz_1e21_V_per_m2": -8.25, "asymmetry": 0.41, "isotope": "17O", "quadrupole_coupling_size_MHz": 5.11, "highest_NQR_line_MHz": 1.48}, "O2": {"Vzz_1e21_V_per_m2": 7.53, "asymmetry": 0.19, "isotope": "17O", "quadrupole_coupling_size_MHz": 4.66, "highest_NQR_line_MHz": 1.39}, "Cl": {"Vzz_1e21_V_per_m2": -4.62, "asymmetry": 0.87, "Vzz_axis": "at 68° to its shortest bond (to Fe)", "isotope": "35Cl", "quadrupole_coupling_size_MHz": 9.13, "highest_NQR_line_MHz": 5.11}}}, "ground_state": {"method": "r²SCAN+U", "program": "dft", "energy_above_hull_meV_per_atom": 77, "magnetic_order": "antiferromagnetic"}, "notes_on_the_results": {"notes": ["By Löwdin's projections, Cl's p orbital along the axis of Vzz holds 1.90 electrons, and the two across it 1.86 each on average. These counts move charge from anions to cations, so they compare only between sites with like neighbours, and to about 0.03 electron. In our tests an imbalance of under 0.2 electron followed the gradient poorly.", "Where the asymmetry is near 1, Vzz's sign and axis say little.", "The remaining notes are on the crystal's structure and ground state.", "The electrons with a U may settle in several states, and this is the lowest that a search found in this cell."]}, "run_times": {"this_property": ["r²SCAN+U single point with electric field gradients (20 atoms, 144 k-points, spin-polarised): 40 s on 16 vCPUs (AMD EPYC).", "r²SCAN+U single point (20 atoms, 144 k-points, spin-polarised): 2.0 min on 16 vCPUs (Intel Xeon).", "Together these used 43 vCPU-minutes."]}}